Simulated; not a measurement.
{"formula": "K2AuTlO", "space_group": "P2_1/m", "property": "orbital make-up of the electronic states", "method": {"name": "r²SCAN+rVV10, with Löwdin's projections of the states", "program": "our DFT code", "known_error": "In our tests on 61 crystals, our DFT code and VASP agreed within 0.05 eV on a centre and 1 point on a share nine times in ten, but another choice of orbitals often changes a share by 10 to 60% of itself, and typically moves a centre by 0.1 eV, or by 0.3 for an early metal's d and 0.7 for a metal's p."}, "notes": ["Our DFT code projects the states on free atoms' orbitals, made orthogonal by Löwdin's method, and our own script averages over energy, so counts and shares are approximate.", "A shell's centre is the mean energy of the middle 80% of its filled states, over all its element's atoms, and its marks are the means around their 10% and 90% points. Its count includes its share of the bonds, so a formally empty shell has one too.", "What a shell has below the lowest energy that is counted, as in the 2s bands of N, O and F, is left out, so its count can be short.", "Energies are from the valence-band top, and states are counted down to −12 eV, or −17 for K 3p and Tl 6s. A shell may have gaps between its marks, so its centre is a mean and needn't be a level. Weight in a distant band can pull a mark far out, and the centre too.", "The shares of the highest filled and the lowest empty state are means over any states that are degenerate with them. Those within 0.3 eV can differ, since a flatter band nearby can outweigh that state.", "The rest of the states lies in shells that aren't named, such as most elements' outer s, or in no orbital, as between the atoms. Most metals' empty p shells aren't projected on, so their neighbours' counts and shares take in part of that weight.", "These states are calculated without spin–orbit coupling, which would split Au 5d and Tl 6p.", "The remaining notes are on the crystal's structure and ground state.", "Without spin–orbit coupling, a narrow gap in r²SCAN+rVV10 of a compound of Sb, Te, Hg or Tl can be too wide as well as too narrow."], "structure": {"cell": {"a": 8.119, "b": 4.126, "c": 8.432, "beta": 102.51}, "sites": [["K", "2e", 0.1311, 0.25, 0.4208], ["K", "2e", 0.2145, 0.25, 0.8648], ["Au", "2e", 0.6785, 0.25, 0.813], ["Tl", "2e", 0.5439, 0.25, 0.3619], ["O", "2e", 0.8073, 0.25, 0.3486]], "relaxed_in": "r²SCAN+rVV10", "starting_structure": "a calculated one from the Alexandria database"}, "values": {"filled_shells": {"K 3p": {"electrons_per_atom": 5.9, "centre_eV": -14.1, "lower_mark_eV": -14.3, "upper_mark_eV": -13.9}, "Au 5d": {"electrons_per_atom": 9.8, "centre_eV": -3.5, "lower_mark_eV": -3.8, "upper_mark_eV": -3.2}, "Tl 6s": {"electrons_per_atom": 1.5, "centre_eV": -5.53, "lower_mark_eV": -7.7, "upper_mark_eV": -0.8}, "Tl 6p": {"electrons_per_atom": 1.3, "centre_eV": -3.15, "lower_mark_eV": -6.7, "upper_mark_eV": -1.2}, "O 2p": {"electrons_per_atom": 5.1, "centre_eV": -2.03, "lower_mark_eV": -3.6, "upper_mark_eV": -1.3}}, "shares_within_0.3_eV_of_the_valence_band_top_percent": {"O 2p": 29, "Tl 6s": 25, "Au 5d": 4, "Tl 6p": 3, "the rest": 38}, "shares_within_0.3_eV_of_the_conduction_band_bottom_percent": {"Tl 6p": 52, "O 2p": 8, "Au 5d": 3, "Tl 6s": 2, "the rest": 34}, "shares_of_the_highest_filled_state_percent": {"O 2p": 30, "Tl 6s": 27, "Au 5d": 2, "Tl 6p": 1, "the rest": 39}, "shares_of_the_lowest_empty_state_percent": {"Tl 6p": 59, "O 2p": 8, "Au 5d": 3, "Tl 6s": 1, "the rest": 29}}, "ground_state": {"method": "r²SCAN+rVV10", "program": "our DFT code", "energy_above_hull_meV_per_atom": 112, "magnetic_order": "none"}, "notes_on_the_results": {"notes": ["The highest energy at which K 3p holds most of the states is −13.82 eV, and the next band begins 1.85 eV above that."]}, "run_times": {"this_property": ["Our DFT code, r²SCAN+rVV10 single point with density of states (10 atoms, 112 k-points, 686-point k-mesh for the density of states): 42 s on 16 vCPUs (Intel Xeon)."]}}